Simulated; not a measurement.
{"material": "P6₃/mmc VP(10-10) on Pm-3n W(100)", "family": "joints between two conductors", "design": {"substrate": "W Pm-3n", "film": "VP", "fit": 1}, "method": "One abrupt interface between two stoichiometric slabs in vacuum, at 0 K, with the film strained to the substrate. Indices are on the axes of each space group's standard setting. Each crystal was relaxed beforehand in r²SCAN+rVV10 in VASP. The learned potential PET-MAD ranked its faces and endings, and with D3 chose the arrangement, and but for magnetic metals and some other magnets set the film's thinning and inner displacements and each slab's far face, which DFT holds as they are. r²SCAN+rVV10 in our DFT code (PAW, 480 eV, dipole correction) relaxed up to 6 Å on each side of the interface, and the same atoms of each slab alone, for up to three pairs of endings. The values are those of the pair with the highest work of separation less the cost of its two cuts, which is the potential's less what the bare slabs gain in DFT.", "check_against_measurements": {"summary": "The works were compared with published values for 30 pairs. The 6 pairs of solid elements, whose values rest on estimated surface energies, were 0.27 J/m² off (root mean square), but the 24 of a metal on a carbide, nitride or boride, mostly measured as liquid drops and then raised by 28% (the median by which the solid metals' calculated surface energies exceed their liquids' measured surface tensions), were 1.3 J/m² too high on average, and their differences hardly beat predicting none (1.15 against 1.26 J/m²). The work functions of 41 faces, nearly all of elements, were 0.31 eV off, and 0.11 eV too low on average. Works between other compounds, and the distance, are unchecked. About a fifth of the library was added after this comparison: most of its magnets, ordered alloys and semimetals, every crystal of over 24 atoms, and those with Pr, Nd or a noble gas.", "properties": {"work of separation": {"bar": "missed, with an error in a change of 1.18 J/m², against a bar of 0.45 and 1.44 for predicting no change", "least_change_taken_as_resolved": "1.45 J/m²"}, "contact potential": {"bar": "missed, with an error in a change of 0.41 eV, against a bar of 0.30 and 0.82 for predicting no change", "least_change_taken_as_resolved": "0.45 eV"}}}, "warnings": ["Nothing tests how far the two crystals would react in time, or whether this interface could be grown. Other faces, endings or oxygen contents can give very different values."], "substrate": {"formula": "W", "space_group": "Pm-3n", "lattice_lengths_A": [5.037, 5.037, 5.037], "face": "(100)", "cells_in_the_ending": 1, "outer_planes_before_relaxing": "W₃, W at 1.3 Å, W₃ at 2.5 Å", "bare_work_function_eV": 5.14}, "film": {"formula": "VP", "space_group": "P6_3/mmc", "lattice_lengths_A": [3.137, 3.137, 6.195], "face": "(10-10)", "cells_in_the_ending": 1, "outer_planes_before_relaxing": "P, V₂ at 0.9 Å, P at 1.8 Å, P at 2.7 Å", "on_the_relaxed_bare_face": "each element's outermost atom lies at a depth of 0.0 Å for P and 1.0 Å for V", "note": "The lattice lengths are the unstrained crystal's, and the bare levels the strained film's.", "bare_work_function_eV": 4.84}, "fit": "5 cells of VP(10-10) on 4 of W(100), with [1-21-3] along [011], in 101.5 Å² and 180 atoms; the film is strained by +2.8% and +1.5% in the plane and −2.1% along its normal", "values": {"work_of_separation_J_per_m2": 4.21, "shortest_distance_across_A": 2.36, "contact_potential_eV": -0.3}, "standard_errors": {"work_of_separation_J_per_m2": 0.03, "contact_potential_eV": 0.36, "shortest_distance_across_A": 0.01}, "definitions": {"work_of_separation_J_per_m2": "The energy to part the interface into two relaxed slabs, with the film still strained.", "shortest_distance_across_A": "The shortest distance between an atom of the substrate and one of the film.", "contact_potential_eV": "The film's work function less the substrate's, on the bare faces that join.", "standard_errors": "Rough allowances for tied endings, a field in a slab, charge in r²SCAN's bands or a semimetal's gap on the k-mesh. They aren't statistical, and leave out the method's own error."}, "search": ["the learned potential PET-MAD, with D3's dispersion, relaxed 32 placings of 2 pairs of endings, and has a work of separation of 4.44 J/m² for this one", "W ends, before relaxing and in one cell of its face, in W₃, W at 1.3 Å, W₃ at 2.5 Å", "VP ends, before relaxing and in one cell of its face, in P, V₂ at 0.9 Å, P at 1.8 Å, P at 2.7 Å"], "other_endings": ["in the same DFT with W ending in W, W₃ at 1.3 Å, W at 2.5 Å, which ranks 0.04 J/m² behind: contact potential +0.42 eV and work of separation 4.15 J/m², with a bare work function of 4.41 eV for W and P–W nearest across (its joined cell's furthest atom, of P, moved 3.35 Å; less sure, for a rearranged joined cell)", "another pair of endings ties with the first, in this ranking or in the potential's alone, so its values could have come first"], "bonding": "shortest distance across 2.36 Å (P–W, the film's atom first); contacts within 1.17 times their covalent radii and 0.7 Å of both atoms' shortest: P–W 15.8 per nm² at 2.36–3.02 Å, V–W 21.7 per nm² at 2.72–3.59 Å", "structure": {"cell_A": [[5.037, 5.037, 0.0], [-10.074, 10.074, 0.0], [0.0, 0.0, 38.4]], "symbols": "W W W W W W W W W W W W W W W W W W W W W W W W W W W W W W W W W W W W W W W W W W W W W W W W W W W W W W W W W W W W W W W W W W W W W W W W W W W W W W W W P V V P P V V P P V V P P V V P P V V P P V V P P V V P P V V P P V V P P V V P P V V P P V V P P V V P P V V P P V V P P V V P P V V P P V V P P V V P P V V P P V V P P V V P P V V P P V V P P V V P", "substrate_atoms": 80, "positions_from_the_learned_potential_A": [[-5.04, 7.55, 6.74], [-5.04, 5.04, 7.7], [-2.52, 6.29, 7.94], [-2.52, 8.82, 7.94], [-5.04, 7.55, 9.12], [-2.52, 7.56, 10.39], [-3.78, 5.04, 10.37], [-1.25, 5.04, 10.37], [-5.04, 7.55, 11.66], [-5.04, 5.04, 12.9], [-2.52, 6.3, 12.9], [-2.52, 8.81, 12.9], [-5.04, 7.56, 14.2], [-2.49, 7.54, 15.36], [-3.77, 5.05, 15.4], [-1.25, 5.05, 15.37], [-5.0, 7.57, 16.81], [-4.92, 5.23, 17.96], [-2.44, 6.34, 17.87], [-2.41, 8.83, 17.68], [-5.04, 12.59, 6.74], [-5.04, 10.07, 7.7], [-2.52, 11.32, 7.94], [-7.55, 8.82, 7.94], [-5.04, 12.59, 9.12], [-7.56, 7.56, 10.39], [-3.78, 10.07, 10.37], [-1.25, 10.07, 10.37], [-5.04, 12.59, 11.66], [-5.04, 10.07, 12.9], [-2.52, 11.33, 12.9], [-7.56, 8.81, 12.9], [-5.04, 12.59, 14.2], [-2.52, 12.59, 15.4], [-3.77, 10.07, 15.36], [-1.23, 10.1, 15.39], [-5.08, 12.57, 16.81], [-5.04, 10.07, 17.81], [-2.49, 11.37, 17.84], [-7.59, 8.77, 17.83], [-0.01, 2.52, 6.74], [-10.07, 10.07, 7.7], [-7.55, 11.32, 7.94], [2.52, 3.79, 7.94], [-0.0, 2.52, 9.12], [2.52, 2.52, 10.39], [-8.82, 10.07, 10.37], [-6.28, 10.07, 10.37], [0.0, 2.52, 11.66], [0.0, 0.0, 12.9], [-7.56, 11.33, 12.9], [2.52, 3.78, 12.9], [-0.0, 2.51, 14.2], [2.49, 2.53, 15.36], [-8.84, 10.05, 15.39], [-6.3, 10.07, 15.36], [-0.05, 2.5, 16.83], [-5.15, 14.92, 17.95], [-7.66, 11.32, 17.68], [2.43, 3.74, 17.88], [-0.01, 7.55, 6.74], [0.0, 5.04, 7.7], [2.52, 6.29, 7.94], [-2.52, 3.79, 7.94], [-0.0, 7.55, 9.12], [-2.52, 2.52, 10.39], [1.25, 5.04, 10.37], [3.79, 5.04, 10.37], [0.0, 7.55, 11.66], [0.0, 5.04, 12.9], [2.52, 6.3, 12.9], [-2.52, 3.78, 12.9], [0.0, 7.56, 14.2], [-2.52, 2.52, 15.34], [1.25, 5.03, 15.36], [3.77, 5.02, 15.4], [0.05, 7.58, 16.82], [-0.01, 5.05, 17.9], [2.46, 6.24, 17.69], [-2.47, 3.83, 17.69], [-1.51, 5.54, 31.66], [-3.49, 4.65, 30.64], [-2.56, 7.43, 30.63], [-0.5, 8.56, 30.03], [-3.02, 6.04, 28.89], [-2.02, 3.99, 28.11], [-1.0, 7.07, 28.11], [1.01, 8.05, 27.25], [-1.51, 5.53, 26.34], [-3.52, 4.53, 25.47], [-2.52, 7.55, 25.47], [-0.5, 8.56, 24.6], [-3.04, 6.04, 23.69], [-2.02, 4.03, 22.84], [-1.02, 7.02, 22.85], [0.98, 8.02, 21.98], [-1.54, 5.55, 21.03], [-3.53, 4.52, 20.27], [-2.56, 7.58, 20.32], [-0.53, 8.31, 19.22], [1.51, 4.53, 31.66], [-0.46, 3.64, 30.64], [0.46, 6.42, 30.63], [2.52, 7.55, 30.03], [-0.0, 5.03, 28.89], [1.0, 2.99, 28.11], [2.03, 6.07, 28.11], [-1.01, 2.01, 27.25], [1.51, 4.53, 26.34], [-0.5, 3.52, 25.47], [0.5, 6.54, 25.47], [2.52, 7.55, 24.6], [0.0, 5.03, 23.69], [1.02, 3.04, 22.85], [2.03, 6.03, 22.84], [-0.98, 2.04, 21.98], [1.55, 4.51, 21.04], [-0.48, 3.57, 20.19], [0.5, 6.49, 20.19], [-2.51, 2.51, 19.66], [-5.54, 13.59, 31.66], [2.56, 2.64, 30.64], [3.49, 5.41, 30.63], [0.5, 1.51, 30.03], [3.02, 4.02, 28.89], [-6.05, 12.05, 28.11], [0.01, 0.02, 28.11], [-8.06, 11.08, 27.25], [-5.54, 13.59, 26.34], [-7.55, 12.59, 25.47], [3.53, 5.53, 25.47], [0.5, 1.5, 24.6], [3.04, 4.02, 23.69], [-6.02, 12.09, 22.84], [-5.03, 15.11, 22.82], [-8.05, 11.09, 22.03], [-5.51, 13.62, 21.0], [-7.52, 12.56, 20.32], [3.53, 5.54, 20.27], [0.54, 1.75, 19.22], [-2.52, 12.59, 31.66], [-4.49, 11.7, 30.64], [-8.6, 9.44, 30.63], [-6.55, 10.57, 30.03], [-4.03, 13.09, 28.89], [-3.03, 11.05, 28.11], [-7.04, 9.09, 28.11], [-5.04, 10.07, 27.25], [-2.52, 12.58, 26.34], [-4.53, 11.58, 25.47], [-8.56, 9.56, 25.47], [-6.55, 10.57, 24.6], [-4.02, 13.09, 23.68], [-3.03, 11.09, 22.82], [-7.05, 9.05, 22.82], [-5.04, 10.07, 21.96], [-2.52, 12.59, 20.97], [-4.5, 11.64, 20.19], [-8.57, 9.68, 20.23], [-6.52, 10.56, 19.6], [-4.53, 6.54, 31.66], [-1.47, 10.69, 30.64], [-5.58, 8.44, 30.63], [-3.52, 9.57, 30.03], [-6.05, 7.05, 28.89], [-0.01, 10.04, 28.11], [-4.02, 8.08, 28.11], [-2.01, 9.06, 27.25], [-4.53, 6.54, 26.34], [-1.51, 10.57, 25.47], [-5.54, 8.56, 25.47], [-3.53, 9.56, 24.6], [-6.05, 7.04, 23.68], [-0.0, 10.06, 22.82], [-4.05, 8.05, 22.84], [-2.02, 9.04, 22.03], [-4.56, 6.52, 21.0], [-1.5, 10.46, 20.24], [-5.57, 8.49, 20.18], [-3.56, 9.58, 19.6]], "relaxed_positions_A": [[-5.04, 7.55, 6.74], [-5.04, 5.04, 7.7], [-2.52, 6.29, 7.94], [-2.52, 8.82, 7.94], [-5.04, 7.55, 9.12], [-2.52, 7.56, 10.39], [-3.78, 5.04, 10.37], [-1.25, 5.04, 10.37], [-5.04, 7.55, 11.66], [-5.04, 5.04, 12.9], [-2.52, 6.3, 12.9], [-2.52, 8.81, 12.9], [-5.03, 7.56, 14.2], [-2.49, 7.55, 15.37], [-3.77, 5.05, 15.41], [-1.25, 5.04, 15.37], [-5.0, 7.57, 16.78], [-4.94, 5.24, 17.96], [-2.44, 6.34, 17.9], [-2.45, 8.84, 17.71], [-5.04, 12.59, 6.74], [-5.04, 10.07, 7.7], [-2.52, 11.32, 7.94], [-7.55, 8.82, 7.94], [-5.04, 12.59, 9.12], [-7.56, 7.56, 10.39], [-3.78, 10.07, 10.37], [-1.25, 10.07, 10.37], [-5.04, 12.59, 11.66], [-5.04, 10.07, 12.9], [-2.52, 11.33, 12.9], [-7.56, 8.81, 12.9], [-5.04, 12.59, 14.2], [-2.52, 12.59, 15.41], [-3.77, 10.07, 15.38], [-1.24, 10.09, 15.4], [-5.08, 12.58, 16.78], [-5.04, 10.07, 17.83], [-2.49, 11.36, 17.87], [-7.58, 8.79, 17.86], [-0.01, 2.52, 6.74], [-10.07, 10.07, 7.7], [-7.55, 11.32, 7.94], [2.52, 3.79, 7.94], [-0.0, 2.52, 9.12], [2.52, 2.52, 10.39], [-8.82, 10.07, 10.37], [-6.28, 10.07, 10.37], [0.0, 2.52, 11.66], [0.0, 0.0, 12.9], [-7.56, 11.33, 12.9], [2.52, 3.78, 12.9], [-0.01, 2.51, 14.22], [2.49, 2.52, 15.37], [-8.84, 10.05, 15.4], [-6.3, 10.08, 15.38], [-0.05, 2.49, 16.84], [-5.13, 14.91, 17.96], [-7.62, 11.31, 17.71], [2.43, 3.73, 17.91], [-0.01, 7.55, 6.74], [0.0, 5.04, 7.7], [2.52, 6.29, 7.94], [-2.52, 3.79, 7.94], [-0.0, 7.55, 9.12], [-2.52, 2.52, 10.39], [1.25, 5.04, 10.37], [3.79, 5.04, 10.37], [0.0, 7.55, 11.66], [0.0, 5.04, 12.9], [2.52, 6.3, 12.9], [-2.52, 3.78, 12.9], [0.01, 7.56, 14.22], [-2.52, 2.52, 15.36], [1.25, 5.04, 15.37], [3.77, 5.02, 15.42], [0.05, 7.58, 16.84], [-0.0, 5.04, 17.91], [2.46, 6.24, 17.74], [-2.46, 3.83, 17.74], [-1.51, 5.54, 31.7], [-3.49, 4.65, 30.68], [-2.56, 7.43, 30.68], [-0.5, 8.56, 30.08], [-3.02, 6.04, 28.93], [-2.02, 4.0, 28.15], [-1.0, 7.08, 28.15], [1.01, 8.06, 27.29], [-1.51, 5.54, 26.38], [-3.52, 4.53, 25.51], [-2.52, 7.55, 25.51], [-0.5, 8.56, 24.64], [-3.04, 6.04, 23.73], [-2.02, 4.03, 22.85], [-1.02, 7.03, 22.87], [0.98, 8.03, 22.02], [-1.55, 5.56, 21.04], [-3.55, 4.53, 20.28], [-2.57, 7.58, 20.35], [-0.57, 8.31, 19.22], [1.51, 4.53, 31.7], [-0.46, 3.65, 30.68], [0.46, 6.42, 30.68], [2.52, 7.55, 30.08], [-0.0, 5.03, 28.93], [1.0, 2.99, 28.15], [2.03, 6.07, 28.15], [-1.01, 2.01, 27.29], [1.51, 4.53, 26.38], [-0.5, 3.52, 25.51], [0.5, 6.54, 25.51], [2.52, 7.55, 24.64], [0.0, 5.03, 23.72], [1.02, 3.04, 22.87], [2.02, 6.04, 22.85], [-0.98, 2.04, 22.02], [1.55, 4.51, 21.04], [-0.47, 3.58, 20.17], [0.48, 6.49, 20.17], [-2.52, 2.52, 19.72], [-5.54, 13.6, 31.7], [2.56, 2.64, 30.68], [3.49, 5.42, 30.68], [0.5, 1.51, 30.08], [3.02, 4.03, 28.93], [-6.05, 12.06, 28.15], [0.01, 0.03, 28.15], [-8.06, 11.08, 27.29], [-5.54, 13.6, 26.38], [-7.55, 12.59, 25.51], [3.53, 5.54, 25.51], [0.5, 1.51, 24.64], [3.04, 4.03, 23.73], [-6.01, 12.09, 22.88], [-5.03, 15.12, 22.85], [-8.06, 11.1, 22.07], [-5.5, 13.63, 21.04], [-7.5, 12.57, 20.35], [3.55, 5.54, 20.28], [0.57, 1.76, 19.22], [-2.52, 12.59, 31.7], [-4.49, 11.71, 30.68], [-8.6, 9.45, 30.68], [-6.55, 10.58, 30.08], [-4.03, 13.09, 28.93], [-3.03, 11.05, 28.15], [-7.04, 9.09, 28.15], [-5.04, 10.07, 27.29], [-2.52, 12.59, 26.38], [-4.53, 11.58, 25.51], [-8.56, 9.57, 25.51], [-6.55, 10.57, 24.64], [-4.02, 13.1, 23.72], [-3.03, 11.09, 22.85], [-7.04, 9.05, 22.85], [-5.04, 10.07, 22.01], [-2.52, 12.59, 21.0], [-4.51, 11.65, 20.2], [-8.56, 9.68, 20.24], [-6.51, 10.57, 19.65], [-4.53, 6.55, 31.7], [-1.47, 10.7, 30.68], [-5.58, 8.44, 30.68], [-3.52, 9.57, 30.08], [-6.05, 7.05, 28.93], [-0.01, 10.04, 28.15], [-4.02, 8.09, 28.15], [-2.01, 9.06, 27.29], [-4.53, 6.54, 26.38], [-1.51, 10.57, 25.51], [-5.54, 8.56, 25.51], [-3.53, 9.57, 24.64], [-6.05, 7.04, 23.72], [-0.0, 10.06, 22.85], [-4.06, 8.05, 22.88], [-2.02, 9.04, 22.06], [-4.57, 6.51, 21.04], [-1.52, 10.46, 20.24], [-5.56, 8.49, 20.2], [-3.57, 9.57, 19.65]], "largest_force_eV_per_A": 0.046}, "run_times": ["structure search with the learned potential PET-MAD and D3 (180 atoms): 375 s on 16 vCPUs (AMD EPYC).", "r²SCAN+rVV10 relaxation of a slab in our DFT code, 5 runs (80 to 180 atoms): 78 to 503 s each on 16 vCPUs (AMD EPYC).", "r²SCAN+rVV10 single point of a slab in our DFT code, 2 runs (180 atoms): 175 to 274 s each on 60 vCPUs (AMD EPYC, Intel Xeon).", "r²SCAN+rVV10 single point of a slab in our DFT code, 3 runs (80 to 100 atoms): 49 to 86 s each on 16 vCPUs (AMD EPYC)."]}